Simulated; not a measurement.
{"material": "MgPd on c-BN(001)", "family": "contacts to nitride semiconductors", "design": {"semiconductor": "c-BN", "face": "(001)", "contact": "MgPd"}, "name": "MgPd on c-BN(001)", "semiconductor": "c-BN", "semiconductor_face": "(001)", "contact": "MgPd", "contact_structure": "relaxed from COD 1538006", "contact_space_group": "Pm-3m", "spin": "none, so any magnetic order is left out", "terminating_element": null, "segregated_element": null, "method": "Periodic cells of alternating semiconductor and contact, each with two interfaces and its own orientation of the contact, which takes the strain. The learned potential PET-MAD chose each cell's endings and arrangement. Our DFT code then relaxed all but the semiconductor's middle in r²SCAN (PAW, 480 eV). A barrier joins r²SCAN's Fermi level to the bulk's HSE06 band edges through the electrostatic potential in that middle, with spin–orbit coupling in the valence edge. It and the interface energy are means of the cell's two interfaces. The interface energy is against the bulk semiconductor and the strained contact, whose strain energy is the learned potential's, at the chemical potentials given, which are in the middle of any range that is left free, and against the pure element for any added atoms. That with no reservoir has each cell at the potentials that favour it least, of those that the two crystals allow. A relaxation has settled once its forces are under 0.12 eV/Å and the next step promises under 0.03 eV, or once they are under 0.35 eV/Å and two steps have gained under 0.03 eV.", "check_against_measurements": {"summary": "This method failed its comparison with measurements on such contacts. Against published electron barriers of 13 contacts on GaN and AlN, it was 1.16 eV off (root mean square), though studies of n-type and p-type layers differ by more than that among themselves. Within one study, the difference between two contacts was 1.00 eV off, which is worse than the 0.42 eV of predicting none. AlGaN₂, BN, most compounds and interface energies are unchecked. That comparison came before the search was made to favour stoichiometric faces, and a rerun of most of its cases was still worse than predicting none. The calculated gaps of GaN and AlN are 3.15 and 5.61 eV, against a measured 3.43 (Liu et al., MRS Proceedings) and 6.02 (Physical Review B 82, 075208, 2010). So these values are this method's, and aren't known to be a real contact's.", "properties": {}}, "notes": ["every interface is clean and at 0 K; the search lets the outer 3 to 4 Å of each crystal mix, which for a reactive metal can take up most or all of the contact, as that may be only 11 Å thick", "the search is short and can miss the lowest arrangement, and the barriers have no image lowering or band bending", "the k-mesh is shifted to leave out the zone's centre, so states at a band's very edge aren't sampled; a negative barrier means that the Fermi level lies in the band, and its size is rough", "VASP supplied the band edges' small steps from the k-mesh to the true extrema, and the spin–orbit shift", "in choosing the cells, any more or less N than a stoichiometric face has was priced at whichever end of the semiconductor's range of chemical potentials favours it least"], "electron_barrier_eV": 3.18, "hole_barrier_eV": 2.61, "hse06_band_gap_eV": 5.78, "interface_energy_J_per_m2": 4.19, "interface_energy_with_no_reservoir_J_per_m2": 4.51, "values_are": "means over the cells", "cells_without_a_result": 0, "barrier_standard_error_eV": 0.99, "barrier_standard_error_is": "from these cells' scatter", "chemical_potentials_against_the_elements_eV": {"B": -1.32, "N": -1.32, "Mg": -0.72, "Pd": -0.72}, "cells": [{"contact_face": "(100)", "contact_strains_percent": [2.4, 2.4], "area_angstrom2": 52.2, "formula": "B73Mg25N74Pd21", "electron_barrier_eV": 2.19, "hole_barrier_eV": 3.59, "interface_energy_J_per_m2": 4.22, "rough_electron_barriers_at_the_semiconductors_upper_and_lower_faces_from_the_field_in_its_middle_eV": [1.68, 2.7], "k_mesh": [4, 4, 1], "largest_force_eV_per_angstrom": 0.341, "relaxation_settled": true, "thickest_mixed_layer_angstrom": 0.0, "contact_atoms": 46, "contact_atoms_over_3.6_angstrom_from_the_semiconductors": 30, "structure_from_the_learned_potential": {"lattice_angstrom": [[5.11, 5.11, 0.0], [-5.11, 5.11, 0.0], [3.546, -1.208, 32.013]], "species": ["Mg", "Mg", "Mg", "Mg", "Mg", "Pd", "Pd", "Pd", "Pd", "Pd", "Mg", "Mg", "Mg", "Mg", "Mg", "Pd", "N", "N", "N", "N", "B", "B", "B", "B", "B", "B", "B", "B", "N", "N", "N", "N", "N", "N", "N", "N", "B", "B", "B", "B", "B", "B", "B", "B", "N", "N", "N", "N", "N", "N", "N", "N", "B", "B", "B", "B", "B", "B", "B", "B", "N", "N", "N", "N", "N", "N", "N", "N", "B", "B", "B", "B", "B", "B", "B", "B", "N", "N", "N", "N", "N", "N", "N", "N", "B", "B", "B", "B", "B", "B", "B", "B", "N", "N", "N", "N", "N", "N", "N", "N", "B", "B", "B", "B", "B", "B", "B", "B", "N", "N", "N", "N", "N", "N", "N", "N", "B", "B", "B", "B", "B", "B", "B", "B", "N", "N", "N", "N", "N", "N", "N", "N", "B", "B", "B", "B", "B", "B", "B", "B", "N", "N", "N", "N", "N", "N", "N", "N", "B", "B", "B", "B", "B", "B", "B", "B", "N", "N", "N", "N", "N", "N", "B", "Mg", "Mg", "Mg", "Mg", "Mg", "Pd", "Pd", "Pd", "Pd", "Pd", "Mg", "Mg", "Mg", "Mg", "Mg", "Pd", "Pd", "Pd", "Pd", "Pd", "Mg", "Mg", "Mg", "Mg", "Mg", "Pd", "Pd", "Pd", "Pd", "Pd"], "cartesian_positions_angstrom": [[1.978, 2.297, -12.973], [3.001, 5.293, -12.944], [-4.153, 4.18, -12.931], [-1.089, 3.239, -12.881], [-0.126, 6.395, -12.865], [0.013, 1.095, -11.53], [0.922, 4.379, -11.479], [-2.212, 5.31, -11.484], [2.033, 7.223, -11.404], [-1.182, 8.481, -11.258], [1.866, 2.141, -9.969], [0.991, 9.192, -9.772], [-1.049, 3.739, -9.687], [-0.116, 6.508, -9.614], [3.624, 5.925, -9.433], [1.545, 4.648, -8.841], [1.171, 7.745, -8.19], [-1.285, 2.433, -8.178], [-1.255, 5.294, -8.167], [1.316, 2.574, -8.079], [2.576, 7.64, -7.388], [-0.057, 2.507, -7.346], [-0.1, 5.121, -7.216], [2.849, 5.078, -7.162], [-2.233, 5.155, -7.125], [0.289, 7.687, -7.096], [2.268, 2.555, -7.048], [4.637, 5.09, -6.988], [-2.546, 3.872, -6.385], [-0.008, 3.839, -6.343], [-0.001, 1.236, -6.328], [0.028, 6.408, -6.328], [-2.55, 6.391, -6.315], [-0.015, 8.934, -6.314], [2.55, 6.393, -6.325], [2.587, 3.788, -6.28], [-1.261, 3.84, -5.424], [-3.795, 3.856, -5.418], [1.245, 3.839, -5.403], [1.319, 6.378, -5.41], [3.802, 6.405, -5.401], [1.246, 1.249, -5.39], [-1.249, 6.409, -5.378], [-1.284, 8.904, -5.354], [1.294, 7.67, -4.525], [-1.275, 5.114, -4.521], [1.261, 2.546, -4.516], [-1.283, 2.568, -4.521], [-3.832, 5.104, -4.508], [1.273, 5.109, -4.512], [3.821, 5.107, -4.507], [-1.274, 7.654, -4.484], [5.103, 5.107, -3.601], [-0.005, 2.559, -3.606], [-2.557, 2.564, -3.605], [-2.549, 5.114, -3.602], [2.545, 2.548, -3.598], [2.55, 5.106, -3.6], [-0.002, 5.114, -3.604], [0.013, 7.662, -3.602], [0.0, 1.278, -2.71], [0.0, 3.832, -2.71], [-2.555, 3.832, -2.71], [-2.555, 6.387, -2.71], [2.555, 3.832, -2.71], [2.555, 6.387, -2.71], [0.0, 6.387, -2.71], [0.0, 8.942, -2.71], [-3.832, 3.832, -1.807], [1.278, 1.278, -1.807], [3.832, 6.387, -1.807], [-1.278, 3.832, -1.807], [-1.278, 6.387, -1.807], [3.832, 3.832, -1.807], [1.278, 3.832, -1.807], [1.278, 6.387, -1.807], [-3.832, 5.11, -0.903], [1.278, 2.555, -0.903], [-1.278, 2.555, -0.903], [-1.278, 5.11, -0.903], [-1.278, 7.665, -0.903], [3.832, 5.11, -0.903], [1.278, 5.11, -0.903], [1.278, 7.665, -0.903], [-2.555, 2.555, 0.0], [-2.555, 5.11, 0.0], [5.11, 5.11, 0.0], [0.0, 2.555, 0.0], [0.0, 5.11, 0.0], [0.0, 7.665, 0.0], [2.555, 2.555, 0.0], [2.555, 5.11, 0.0], [-2.555, 3.832, 0.903], [-2.555, 6.387, 0.903], [0.0, 1.278, 0.903], [0.0, 3.832, 0.903], [0.0, 6.387, 0.903], [0.0, 8.942, 0.903], [2.555, 3.832, 0.903], [2.555, 6.387, 0.903], [3.832, 6.387, 1.807], [-1.278, 3.832, 1.807], [-3.832, 3.832, 1.807], [1.278, 1.278, 1.807], [1.278, 3.832, 1.807], [1.278, 6.387, 1.807], [-1.278, 6.387, 1.807], [3.832, 3.832, 1.807], [-1.278, 2.555, 2.71], [-1.278, 5.11, 2.71], [-3.832, 5.11, 2.71], [1.278, 2.555, 2.71], [1.278, 5.11, 2.71], [1.278, 7.665, 2.71], [-1.278, 7.665, 2.71], [3.832, 5.11, 2.71], [5.112, 5.098, 3.598], [0.014, 2.553, 3.598], [2.555, 7.661, 3.599], [-2.558, 5.111, 3.602], [2.55, 2.551, 3.596], [2.56, 5.122, 3.598], [-0.002, 5.12, 3.6], [-0.005, 7.653, 3.604], [2.542, 3.838, 4.501], [0.017, 1.267, 4.498], [0.006, 3.846, 4.512], [-2.557, 6.382, 4.509], [2.555, 6.4, 4.515], [-0.002, 8.922, 4.52], [-0.005, 6.384, 4.53], [-2.56, 3.822, 4.515], [-1.248, 1.293, 5.369], [-1.3, 8.918, 5.379], [1.287, 3.886, 5.383], [-1.278, 3.839, 5.382], [-3.825, 6.367, 5.381], [-1.296, 6.376, 5.419], [1.275, 8.869, 5.409], [1.269, 6.414, 5.425], [3.855, 5.114, 6.282], [1.274, 2.511, 6.316], [-1.243, 2.54, 6.316], [-1.333, 7.658, 6.328], [-1.301, 5.095, 6.329], [1.293, 5.126, 6.349], [-3.829, 5.122, 6.362], [1.267, 7.639, 6.358], [0.021, 2.827, 7.027], [2.594, 5.405, 7.072], [-0.007, 9.928, 7.104], [-2.546, 4.765, 7.121], [2.53, 2.654, 7.128], [2.558, 7.633, 7.327], [-0.06, 5.174, 7.347], [-0.071, 7.647, 7.36], [0.116, 3.769, 8.108], [-2.521, 3.8, 8.139], [-0.106, 9.016, 8.141], [-0.189, 6.389, 8.176], [2.712, 6.303, 8.162], [2.454, 3.022, 8.471], [1.258, 3.563, 9.015], [3.604, 4.724, 9.472], [-1.684, 6.757, 9.593], [-1.161, 3.06, 9.611], [1.153, 6.212, 9.658], [-3.815, 4.16, 9.691], [1.324, 3.984, 11.11], [0.346, 1.079, 11.253], [-1.71, 5.041, 11.513], [-0.46, 8.156, 11.517], [2.421, 7.342, 11.598], [3.449, 5.121, 12.759], [-2.668, 7.172, 12.808], [0.412, 6.061, 12.868], [-0.563, 3.058, 12.916], [-3.734, 4.215, 12.976], [0.383, 1.058, 14.486], [-0.645, 8.18, 14.471], [-1.634, 5.126, 14.49], [2.451, 7.161, 14.485], [1.46, 4.084, 14.406], [3.461, 5.123, 15.972], [-2.669, 7.154, 15.992], [-3.694, 4.09, 15.995], [0.405, 6.146, 15.98], [-0.605, 3.092, 15.994], [0.394, 1.007, 17.515], [-0.652, 8.217, 17.516], [-1.629, 5.11, 17.517], [2.455, 7.174, 17.509], [1.44, 4.098, 17.501]]}, "structure_relaxed_in_r2scan": {"lattice_angstrom": [[5.11, 5.11, 0.0], [-5.11, 5.11, 0.0], [3.541, -1.08, 32.059]], "species": ["Mg", "Mg", "Mg", "Mg", "Mg", "Pd", "Pd", "Pd", "Pd", "Pd", "Mg", "Mg", "Mg", "Mg", "Mg", "Pd", "N", "N", "N", "N", "B", "B", "B", "B", "B", "B", "B", "B", "N", "N", "N", "N", "N", "N", "N", "N", "B", "B", "B", "B", "B", "B", "B", "B", "N", "N", "N", "N", "N", "N", "N", "N", "B", "B", "B", "B", "B", "B", "B", "B", "N", "N", "N", "N", "N", "N", "N", "N", "B", "B", "B", "B", "B", "B", "B", "B", "N", "N", "N", "N", "N", "N", "N", "N", "B", "B", "B", "B", "B", "B", "B", "B", "N", "N", "N", "N", "N", "N", "N", "N", "B", "B", "B", "B", "B", "B", "B", "B", "N", "N", "N", "N", "N", "N", "N", "N", "B", "B", "B", "B", "B", "B", "B", "B", "N", "N", "N", "N", "N", "N", "N", "N", "B", "B", "B", "B", "B", "B", "B", "B", "N", "N", "N", "N", "N", "N", "N", "N", "B", "B", "B", "B", "B", "B", "B", "B", "N", "N", "N", "N", "N", "N", "B", "Mg", "Mg", "Mg", "Mg", "Mg", "Pd", "Pd", "Pd", "Pd", "Pd", "Mg", "Mg", "Mg", "Mg", "Mg", "Pd", "Pd", "Pd", "Pd", "Pd", "Mg", "Mg", "Mg", "Mg", "Mg", "Pd", "Pd", "Pd", "Pd", "Pd"], "cartesian_positions_angstrom": [[1.955, 2.19, -12.994], [2.994, 5.191, -12.948], [-4.145, 4.093, -12.972], [-1.08, 3.145, -12.896], [-0.118, 6.285, -12.897], [-0.011, 0.97, -11.522], [0.941, 4.266, -11.498], [-2.208, 5.225, -11.539], [2.01, 7.183, -11.449], [-1.15, 8.321, -11.338], [1.876, 2.027, -9.955], [0.966, 9.176, -9.792], [-1.073, 3.764, -9.668], [0.024, 6.478, -9.556], [3.546, 5.941, -9.416], [1.538, 4.551, -8.881], [1.172, 7.812, -8.176], [-1.3, 2.447, -8.184], [-1.268, 5.32, -8.176], [1.31, 2.48, -8.076], [2.568, 7.651, -7.392], [-0.062, 2.49, -7.366], [-0.035, 5.116, -7.275], [2.811, 5.082, -7.18], [-2.23, 5.163, -7.141], [0.286, 7.713, -7.099], [2.261, 2.536, -7.057], [4.617, 5.098, -7.019], [-2.543, 3.881, -6.376], [-0.01, 3.835, -6.358], [-0.031, 1.24, -6.321], [0.029, 6.417, -6.332], [-2.537, 6.39, -6.304], [-0.043, 8.941, -6.308], [2.547, 6.386, -6.328], [2.572, 3.79, -6.292], [-1.259, 3.835, -5.446], [-3.798, 3.87, -5.436], [1.236, 3.832, -5.439], [1.314, 6.38, -5.432], [3.792, 6.408, -5.414], [1.24, 1.246, -5.418], [-1.243, 6.402, -5.388], [-1.304, 8.905, -5.37], [1.297, 7.68, -4.529], [-1.263, 5.112, -4.512], [1.264, 2.544, -4.521], [-1.277, 2.565, -4.514], [-3.828, 5.11, -4.505], [1.277, 5.102, -4.52], [3.816, 5.1, -4.495], [-1.272, 7.658, -4.481], [5.1, 5.109, -3.612], [-0.003, 2.557, -3.617], [-2.551, 2.561, -3.618], [-2.542, 5.111, -3.612], [2.542, 2.548, -3.606], [2.547, 5.11, -3.611], [0.008, 5.109, -3.616], [0.019, 7.666, -3.612], [0.0, 1.278, -2.71], [0.0, 3.832, -2.71], [-2.555, 3.832, -2.71], [-2.555, 6.387, -2.71], [2.555, 3.832, -2.71], [2.555, 6.387, -2.71], [0.0, 6.387, -2.71], [0.0, 8.942, -2.71], [-3.832, 3.832, -1.807], [1.278, 1.278, -1.807], [3.832, 6.387, -1.807], [-1.278, 3.832, -1.807], [-1.278, 6.387, -1.807], [3.832, 3.832, -1.807], [1.278, 3.832, -1.807], [1.278, 6.387, -1.807], [-3.832, 5.11, -0.903], [1.278, 2.555, -0.903], [-1.278, 2.555, -0.903], [-1.278, 5.11, -0.903], [-1.278, 7.665, -0.903], [3.832, 5.11, -0.903], [1.278, 5.11, -0.903], [1.278, 7.665, -0.903], [-2.555, 2.555, 0.0], [-2.555, 5.11, 0.0], [5.11, 5.11, 0.0], [0.0, 2.555, 0.0], [0.0, 5.11, 0.0], [0.0, 7.665, 0.0], [2.555, 2.555, 0.0], [2.555, 5.11, 0.0], [-2.555, 3.832, 0.903], [-2.555, 6.387, 0.903], [0.0, 1.278, 0.903], [0.0, 3.832, 0.903], [0.0, 6.387, 0.903], [0.0, 8.942, 0.903], [2.555, 3.832, 0.903], [2.555, 6.387, 0.903], [3.832, 6.387, 1.807], [-1.278, 3.832, 1.807], [-3.832, 3.832, 1.807], [1.278, 1.278, 1.807], [1.278, 3.832, 1.807], [1.278, 6.387, 1.807], [-1.278, 6.387, 1.807], [3.832, 3.832, 1.807], [-1.278, 2.555, 2.71], [-1.278, 5.11, 2.71], [-3.832, 5.11, 2.71], [1.278, 2.555, 2.71], [1.278, 5.11, 2.71], [1.278, 7.665, 2.71], [-1.278, 7.665, 2.71], [3.832, 5.11, 2.71], [5.113, 5.101, 3.606], [0.007, 2.565, 3.597], [2.554, 7.665, 3.606], [-2.556, 5.11, 3.61], [2.551, 2.552, 3.602], [2.554, 5.123, 3.606], [-0.001, 5.131, 3.61], [-0.002, 7.659, 3.61], [2.548, 3.837, 4.504], [0.014, 1.276, 4.494], [0.008, 3.853, 4.504], [-2.557, 6.382, 4.513], [2.556, 6.404, 4.513], [-0.003, 8.928, 4.522], [-0.007, 6.396, 4.531], [-2.56, 3.826, 4.518], [-1.25, 1.303, 5.384], [-1.296, 8.926, 5.397], [1.286, 3.894, 5.399], [-1.274, 3.84, 5.398], [-3.83, 6.373, 5.4], [-1.293, 6.381, 5.442], [1.274, 8.877, 5.433], [1.265, 6.425, 5.452], [3.847, 5.121, 6.285], [1.278, 2.528, 6.302], [-1.243, 2.553, 6.308], [-1.32, 7.669, 6.328], [-1.297, 5.098, 6.342], [1.299, 5.136, 6.35], [-3.838, 5.127, 6.371], [1.277, 7.658, 6.371], [0.023, 2.83, 7.028], [2.593, 5.414, 7.09], [-0.023, 9.933, 7.117], [-2.545, 4.773, 7.137], [2.53, 2.649, 7.127], [2.563, 7.643, 7.389], [-0.057, 5.177, 7.382], [-0.069, 7.656, 7.402], [0.134, 3.77, 8.092], [-2.524, 3.829, 8.158], [-0.118, 9.034, 8.151], [-0.181, 6.392, 8.193], [2.72, 6.307, 8.167], [2.43, 2.916, 8.48], [1.272, 3.548, 9.038], [3.604, 4.723, 9.556], [-1.651, 6.761, 9.665], [-1.13, 3.213, 9.694], [1.17, 6.225, 9.689], [-3.828, 4.156, 9.748], [1.317, 3.976, 11.12], [0.345, 1.099, 11.297], [-1.753, 5.063, 11.578], [-0.465, 8.173, 11.554], [2.433, 7.355, 11.618], [3.443, 5.137, 12.81], [-2.672, 7.208, 12.86], [0.406, 6.076, 12.903], [-0.568, 3.081, 12.961], [-3.754, 4.212, 13.024], [0.391, 1.083, 14.515], [-0.654, 8.202, 14.51], [-1.654, 5.138, 14.52], [2.445, 7.176, 14.512], [1.454, 4.107, 14.443], [3.461, 5.155, 16.002], [-2.666, 7.177, 16.034], [-3.701, 4.108, 16.027], [0.388, 6.168, 16.011], [-0.61, 3.111, 16.029], [0.404, 1.029, 17.541], [-0.648, 8.251, 17.553], [-1.648, 5.12, 17.561], [2.439, 7.2, 17.541], [1.439, 4.135, 17.53]]}}, {"contact_face": "(110)", "contact_strains_percent": [-0.8, -6.5], "area_angstrom2": 39.2, "formula": "B54Mg18N54Pd18", "electron_barrier_eV": 4.16, "hole_barrier_eV": 1.62, "interface_energy_J_per_m2": 4.16, "k_mesh": [6, 4, 1], "largest_force_eV_per_angstrom": 0.262, "relaxation_settled": true, "thickest_mixed_layer_angstrom": 0.0, "contact_atoms": 36, "contact_atoms_over_3.6_angstrom_from_the_semiconductors": 24, "structure_from_the_learned_potential": {"lattice_angstrom": [[5.11, 0.0, 0.0], [0.0, 7.665, 0.0], [-0.454, 0.172, 31.122]], "species": ["Mg", "Mg", "Mg", "Pd", "Pd", "Pd", "Pd", "Pd", "Pd", "Mg", "Mg", "Mg", "B", "B", "B", "N", "N", "N", "N", "N", "N", "B", "B", "B", "B", "B", "B", "N", "N", "N", "N", "N", "N", "B", "B", "B", "B", "B", "B", "N", "N", "N", "N", "N", "N", "B", "B", "B", "B", "B", "B", "N", "N", "N", "N", "N", "N", "B", "B", "B", "B", "B", "B", "N", "N", "N", "N", "N", "N", "B", "B", "B", "B", "B", "B", "N", "N", "N", "N", "N", "N", "B", "B", "B", "B", "B", "B", "N", "N", "N", "N", "N", "N", "B", "B", "B", "B", "B", "B", "N", "N", "N", "N", "N", "N", "B", "B", "B", "B", "B", "B", "N", "N", "N", "N", "N", "N", "B", "B", "B", "Mg", "Mg", "Mg", "Pd", "Pd", "Pd", "Pd", "Mg", "Mg", "Pd", "Pd", "Mg", "Mg", "Mg", "Mg", "Pd", "Pd", "Pd", "Mg", "Mg", "Mg", "Pd", "Pd", "Pd"], "cartesian_positions_angstrom": [[1.271, 5.092, -13.2], [4.764, 7.548, -13.034], [2.931, 2.649, -13.008], [0.362, 2.476, -13.058], [2.229, 0.047, -13.029], [3.825, 5.11, -12.295], [3.896, 1.279, -10.925], [1.419, 3.74, -10.906], [1.1, 6.453, -10.905], [1.312, 1.269, -9.812], [3.735, 6.515, -9.775], [3.916, 3.709, -9.769], [1.335, 3.836, -8.869], [1.215, 6.379, -8.873], [3.835, 1.276, -8.823], [3.833, 5.116, -8.168], [1.278, 5.11, -8.13], [1.271, 7.591, -8.098], [1.294, 2.623, -8.096], [3.826, 0.055, -8.07], [3.844, 2.497, -8.073], [5.028, 5.104, -7.263], [2.643, 5.118, -7.26], [5.103, 7.66, -7.214], [2.552, -0.009, -7.216], [0.01, 2.562, -7.219], [2.575, 2.558, -7.213], [2.561, 6.387, -6.303], [5.093, 6.383, -6.314], [2.535, 1.273, -6.302], [0.013, 1.278, -6.301], [2.564, 3.84, -6.313], [5.099, 3.833, -6.309], [1.279, 3.839, -5.42], [3.829, 1.276, -5.411], [1.27, 6.376, -5.42], [3.832, 6.388, -5.405], [1.276, 1.277, -5.401], [3.83, 3.833, -5.409], [1.274, 7.658, -4.511], [1.274, 5.109, -4.512], [3.831, 0.001, -4.505], [3.83, 2.552, -4.513], [1.276, 2.557, -4.507], [3.829, 5.111, -4.504], [2.55, -0.001, -3.611], [2.554, 2.56, -3.61], [2.55, 5.107, -3.611], [5.113, 0.004, -3.61], [5.108, 2.551, -3.612], [5.11, 5.111, -3.613], [2.555, 1.278, -2.71], [2.555, 3.832, -2.71], [2.555, 6.387, -2.71], [5.11, 1.278, -2.71], [5.11, 3.832, -2.71], [5.11, 6.387, -2.71], [3.832, 6.387, -1.807], [3.832, 1.278, -1.807], [3.832, 3.832, -1.807], [1.278, 6.387, -1.807], [1.278, 1.278, -1.807], [1.278, 3.832, -1.807], [3.832, 7.665, -0.903], [3.832, 2.555, -0.903], [3.832, 5.11, -0.903], [1.278, 7.665, -0.903], [1.278, 2.555, -0.903], [1.278, 5.11, -0.903], [0.0, 5.11, 0.0], [0.0, 0.0, 0.0], [0.0, 2.555, 0.0], [2.555, 5.11, 0.0], [2.555, 0.0, 0.0], [2.555, 2.555, 0.0], [0.0, 6.387, 0.903], [0.0, 1.278, 0.903], [0.0, 3.832, 0.903], [2.555, 6.387, 0.903], [2.555, 1.278, 0.903], [2.555, 3.832, 0.903], [1.278, 3.832, 1.807], [1.278, 6.387, 1.807], [1.278, 1.278, 1.807], [3.832, 3.832, 1.807], [3.832, 6.387, 1.807], [3.832, 1.278, 1.807], [1.278, 5.11, 2.71], [1.278, 7.665, 2.71], [1.278, 2.555, 2.71], [3.832, 5.11, 2.71], [3.832, 7.665, 2.71], [3.832, 2.555, 2.71], [2.555, 2.558, 3.605], [2.556, 5.107, 3.61], [2.556, 0.001, 3.611], [0.0, 2.556, 3.61], [0.001, 5.115, 3.608], [0.002, -0.004, 3.61], [2.562, 6.386, 4.499], [5.11, 3.847, 4.505], [2.55, 3.822, 4.507], [2.555, 1.29, 4.505], [5.111, 1.264, 4.509], [0.006, 6.388, 4.519], [3.828, 3.832, 5.416], [1.284, 1.275, 5.422], [1.276, 3.829, 5.424], [3.828, 1.276, 5.423], [1.275, 6.391, 5.428], [3.854, 6.39, 5.431], [3.856, 2.56, 6.291], [1.221, 2.552, 6.3], [3.808, 5.106, 6.301], [1.337, 7.663, 6.309], [1.321, 5.109, 6.311], [3.809, 7.664, 6.318], [2.57, 5.153, 7.025], [5.088, 2.541, 7.035], [2.57, 0.005, 7.056], [0.068, 0.132, 7.958], [5.096, 4.861, 8.007], [2.471, 2.64, 8.01], [2.524, 5.212, 9.066], [2.683, 0.259, 9.115], [4.93, 2.446, 9.133], [0.044, 6.457, 10.375], [0.924, 1.239, 11.184], [4.128, 4.063, 11.135], [1.556, 3.867, 11.207], [3.479, 1.486, 11.368], [2.604, 6.529, 11.406], [2.514, 2.71, 13.497], [4.301, 0.142, 13.49], [0.777, 5.27, 13.365], [-0.035, 2.708, 13.525], [1.748, 0.156, 13.604], [3.344, 5.239, 13.621], [0.842, 1.431, 15.847], [2.593, 6.521, 15.92], [4.192, 3.985, 15.884], [3.4, 1.433, 15.804], [0.035, 6.538, 15.698], [1.633, 3.976, 15.721]]}, "structure_relaxed_in_r2scan": {"lattice_angstrom": [[5.11, 0.0, 0.0], [0.0, 7.665, 0.0], [-0.47, 0.114, 31.06]], "species": ["Mg", "Mg", "Mg", "Pd", "Pd", "Pd", "Pd", "Pd", "Pd", "Mg", "Mg", "Mg", "B", "B", "B", "N", "N", "N", "N", "N", "N", "B", "B", "B", "B", "B", "B", "N", "N", "N", "N", "N", "N", "B", "B", "B", "B", "B", "B", "N", "N", "N", "N", "N", "N", "B", "B", "B", "B", "B", "B", "N", "N", "N", "N", "N", "N", "B", "B", "B", "B", "B", "B", "N", "N", "N", "N", "N", "N", "B", "B", "B", "B", "B", "B", "N", "N", "N", "N", "N", "N", "B", "B", "B", "B", "B", "B", "N", "N", "N", "N", "N", "N", "B", "B", "B", "B", "B", "B", "N", "N", "N", "N", "N", "N", "B", "B", "B", "B", "B", "B", "N", "N", "N", "N", "N", "N", "B", "B", "B", "Mg", "Mg", "Mg", "Pd", "Pd", "Pd", "Pd", "Mg", "Mg", "Pd", "Pd", "Mg", "Mg", "Mg", "Mg", "Pd", "Pd", "Pd", "Mg", "Mg", "Mg", "Pd", "Pd", "Pd"], "cartesian_positions_angstrom": [[1.256, 5.112, -13.194], [4.747, 7.573, -12.987], [2.925, 2.667, -13.014], [0.353, 2.499, -12.983], [2.201, 0.064, -13.025], [3.815, 5.122, -12.313], [3.774, 1.271, -10.925], [1.478, 3.785, -10.902], [1.119, 6.452, -10.912], [1.247, 1.287, -9.804], [3.746, 6.501, -9.766], [3.943, 3.707, -9.767], [1.341, 3.841, -8.874], [1.206, 6.372, -8.876], [3.822, 1.282, -8.82], [3.834, 5.11, -8.172], [1.279, 5.108, -8.136], [1.262, 7.58, -8.13], [1.282, 2.636, -8.123], [3.815, 0.062, -8.091], [3.841, 2.494, -8.085], [5.026, 5.103, -7.249], [2.636, 5.111, -7.25], [5.093, 7.664, -7.214], [2.545, -0.003, -7.218], [0.002, 2.563, -7.213], [2.563, 2.557, -7.212], [2.566, 6.386, -6.325], [5.094, 6.384, -6.324], [2.531, 1.277, -6.311], [0.018, 1.279, -6.312], [2.565, 3.834, -6.319], [5.106, 3.836, -6.314], [1.28, 3.842, -5.418], [3.83, 1.272, -5.419], [1.276, 6.379, -5.432], [3.83, 6.387, -5.414], [1.275, 1.276, -5.404], [3.832, 3.837, -5.415], [1.275, 7.655, -4.515], [1.276, 5.115, -4.516], [3.832, -0.001, -4.513], [3.832, 2.553, -4.523], [1.276, 2.559, -4.509], [3.832, 5.111, -4.509], [2.552, -0.001, -3.613], [2.558, 2.556, -3.614], [2.554, 5.11, -3.613], [5.11, -0.001, -3.612], [5.105, 2.556, -3.614], [5.109, 5.11, -3.612], [2.555, 1.278, -2.71], [2.555, 3.832, -2.71], [2.555, 6.387, -2.71], [5.11, 1.278, -2.71], [5.11, 3.832, -2.71], [5.11, 6.387, -2.71], [3.832, 6.387, -1.807], [3.832, 1.278, -1.807], [3.832, 3.832, -1.807], [1.278, 6.387, -1.807], [1.278, 1.278, -1.807], [1.278, 3.832, -1.807], [3.832, 7.665, -0.903], [3.832, 2.555, -0.903], [3.832, 5.11, -0.903], [1.278, 7.665, -0.903], [1.278, 2.555, -0.903], [1.278, 5.11, -0.903], [0.0, 5.11, 0.0], [0.0, 0.0, 0.0], [0.0, 2.555, 0.0], [2.555, 5.11, 0.0], [2.555, 0.0, 0.0], [2.555, 2.555, 0.0], [0.0, 6.387, 0.903], [0.0, 1.278, 0.903], [0.0, 3.832, 0.903], [2.555, 6.387, 0.903], [2.555, 1.278, 0.903], [2.555, 3.832, 0.903], [1.278, 3.832, 1.807], [1.278, 6.387, 1.807], [1.278, 1.278, 1.807], [3.832, 3.832, 1.807], [3.832, 6.387, 1.807], [3.832, 1.278, 1.807], [1.278, 5.11, 2.71], [1.278, 7.665, 2.71], [1.278, 2.555, 2.71], [3.832, 5.11, 2.71], [3.832, 7.665, 2.71], [3.832, 2.555, 2.71], [2.554, 2.551, 3.611], [2.554, 5.112, 3.613], [2.555, 0.005, 3.611], [0.0, 2.554, 3.614], [0.001, 5.114, 3.614], [0.001, -0.001, 3.614], [2.557, 6.391, 4.506], [5.109, 3.847, 4.508], [2.55, 3.821, 4.508], [2.553, 1.289, 4.517], [5.108, 1.263, 4.513], [0.003, 6.39, 4.535], [3.828, 3.83, 5.406], [1.275, 1.277, 5.417], [1.272, 3.826, 5.416], [3.829, 1.281, 5.421], [1.279, 6.391, 5.428], [3.842, 6.39, 5.427], [3.86, 2.566, 6.305], [1.214, 2.553, 6.312], [3.799, 5.103, 6.312], [1.334, 7.667, 6.316], [1.322, 5.101, 6.334], [3.798, 7.667, 6.326], [2.57, 5.136, 7.007], [5.087, 2.541, 7.03], [2.563, -0.001, 7.038], [0.065, 0.129, 7.945], [5.079, 4.894, 7.984], [2.488, 2.613, 7.979], [2.515, 5.179, 9.057], [2.696, 0.215, 9.101], [4.948, 2.47, 9.128], [0.045, 6.421, 10.348], [0.924, 1.199, 11.152], [4.124, 4.051, 11.132], [1.556, 3.83, 11.166], [3.479, 1.462, 11.333], [2.604, 6.498, 11.399], [2.507, 2.679, 13.461], [4.297, 0.118, 13.442], [0.769, 5.239, 13.312], [-0.046, 2.678, 13.49], [1.744, 0.121, 13.599], [3.338, 5.214, 13.629], [0.813, 1.409, 15.825], [2.58, 6.483, 15.917], [4.174, 3.939, 15.877], [3.377, 1.394, 15.779], [0.017, 6.503, 15.643], [1.612, 3.949, 15.666]]}}], "notes_on_the_results": {"notes": ["the search could add or remove atoms at the chemical potentials given, as if from a reservoir, and the interface energy includes what that gained; had the two crystals been their only source, with pure elements left over, the same cells would give 4.51 J/m², or less if those elements reacted in turn"]}, "run_times": ["structure search with the learned potential PET-MAD, 2 runs (144 to 193 atoms): 779 to 964 s each on 16 vCPUs (AMD EPYC).", "r²SCAN relaxation in our DFT code, 2 runs (144 to 193 atoms): 266 to 268 s each on 16 vCPUs (AMD EPYC).", "r²SCAN single point in our DFT code (193 atoms): 478 s on 16 vCPUs (AMD EPYC).", "r²SCAN single point in our DFT code (144 atoms): 126 s on 16 vCPUs (AMD EPYC)."]}